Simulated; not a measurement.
{"formula": "HfZrMnRh", "space_group": "P4mm", "property": "surface energy and work function", "of": {"face": "(0 0 1)", "terminations": ["Rh, with Hf at 1.65 Å beneath it as cut", "Zr, with Mn at 1.54 Å beneath it as cut"]}, "method": {"name": "r²SCAN on a slab", "program": "dft", "known_error": "In our r²SCAN tests, work functions were 0.2 eV too low on average and up to 0.7 (37 faces of 16 crystals), and five elements' mean surface energies within 21% of measurement; compounds' are untested."}, "notes": ["The slab has no spin, so any moment that Mn would take up at the face is left out.", "The surface stress is rough: in our test on one face of a metal, it went from 0.8 to 1.9 N/m with the mesh and the thickness.", "The cut breaks 38.9 Zr–Rh (2.84 Å), 9.7 Hf–Zr (3.36 Å) and 9.7 Mn–Rh (3.25 Å) bonds per nm², for the two new faces together.", "The slab's two sides differ, so its energy and stress are their means, and any pair of numbers is in the order of the terminations.", "The slab is bare and stoichiometric. A learned potential (PET-OMat) chose its cut and starting positions, from which r²SCAN relaxed it, with its middle held. A reconstruction may have been missed, and no other thickness was tried.", "The values leave out spin–orbit coupling."], "values": {"mean_surface_energy_J_per_m2": 2.24, "work_function_eV": [3.91, 3.89], "mean_tensile_surface_stress_averaged_over_directions_N_per_m": 1.7, "outer_atoms_move_out_from_slab_middle_A": [{"Rh": -0.24}, {"Zr": -0.03}]}, "structure": {"cell": {"a": 3.206, "c": 6.424}, "sites": [["Hf", "1a", 0, 0, 0], ["Zr", "1a", 0, 0, 0.477], ["Mn", "1b", 0.5, 0.5, 0.2372], ["Rh", "1b", 0.5, 0.5, 0.7426]], "relaxed_in": "r²SCAN", "starting_structure": "a calculated one from the Alexandria database", "slab": {"atoms": 8, "thickness_A": 12.8, "surface_cell": {"a": 3.21, "b": 3.21, "gamma": 90.0}}}, "ground_state": {"method": "r²SCAN", "program": "dft", "energy_above_hull_meV_per_atom": 50, "magnetic_order": "none"}, "run_times": {"this_property": ["The learned potential PET-OMat, first guess at the structure, which DFT may not use (4 atoms): 9 s on 4 vCPUs (AMD EPYC).", "The learned potential PET-OMat, screening and relaxations of candidate slabs, 3 runs (at most 112 atoms): from 29 s (1 face) to 1.9 min (14 faces) on 16 vCPUs (Intel Xeon), summing to 3.2 min.", "r²SCAN relaxation in a fixed cell (8 atoms, 144 k-points, cell with vacuum, 4 steps): 33 s on 4 vCPUs (Intel Xeon).", "r²SCAN relaxation in a fixed cell, 4 runs (cell with vacuum, 6 steps): from 41 s (20 atoms, 72 k-points) to 2.5 min (40 atoms, 36 k-points) on 16 vCPUs, summing to 6.2 min.", "r²SCAN single point, 5 runs: from 27 s (4 atoms, 3,179 k-points) to 91 s (8 atoms, 1,785 k-points) on 4 vCPUs (Intel Xeon), summing to 4.5 min.", "r²SCAN single point, 4 runs (cell with vacuum): from 29 s (20 atoms, 136 k-points) to 2.6 min (40 atoms, 85 k-points) on 16 vCPUs, summing to 6.4 min.", "Together these used 4.6 vCPU-hours.", "These runs were for 5 cuts of its faces together."]}}